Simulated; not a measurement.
{"formula": "NiAu5Ga4", "space_group": "C2/m", "property": "Mössbauer parameters", "of": {"nucleus": "197Au"}, "method": {"name": "r²SCAN", "program": "dft", "known_error": "Those of linear gold(I) were 11 to 38% too small, and those of square-planar gold(III) up to 1.9 mm/s off, most of all where the measured one is near zero."}, "notes": ["Spin–orbit coupling is left out, which can move the gradients at and beside Au. In our tests it moved some heavy elements' by next to nothing, and Bi's in Bi₂Se₃ by over half.", "The line was fitted to shifts from −1.47 to +2.45 mm/s, so one outside that range may be further off."], "structure": {"cell": {"a": 18.398, "b": 3.538, "c": 5.45, "beta": 100.67}, "sites": [["Ni", "2a", 0, 0, 0], ["Au", "2c", 0, 0, 0.5], ["Au", "4i", 0.2924, 0, 0.8749], ["Au", "4i", 0.3221, 0, 0.3946], ["Ga", "4i", 0.1177, 0, 0.2764], ["Ga", "4i", 0.4313, 0, 0.155]], "relaxed_in": "r²SCAN", "starting_structure": "a calculated one from the Alexandria database"}, "values": {"sites": {"Au1": {"isomer_shift_mm_per_s": null, "quadrupole_splitting_mm_per_s": -3.86, "Vzz_1e21_V_per_m2": -36.0, "asymmetry": 0.27, "Vzz_axis": "along c (towards a neighbouring Ni)"}, "Au2": {"isomer_shift_mm_per_s": null, "quadrupole_splitting_mm_per_s": -1.93, "Vzz_1e21_V_per_m2": -17.9, "asymmetry": 0.35, "Vzz_axis": "towards a neighbouring Au"}, "Au3": {"isomer_shift_mm_per_s": null, "quadrupole_splitting_mm_per_s": -2.68, "Vzz_1e21_V_per_m2": -25.1, "asymmetry": 0.18, "Vzz_axis": "towards a neighbouring Au"}}}, "ground_state": {"method": "r²SCAN", "program": "dft", "energy_above_hull_meV_per_atom": 30, "magnetic_order": "none"}, "notes_on_the_results": {"notes": ["The parameters are for atoms at rest. Velocities are for the γ ray of 77.3 keV. The splitting has the sign of eQVzz, for the ground level's tabulated quadrupole moment Q of +547 mb (Stone, IAEA, INDC(NDS)-0833, 2021). A site's number counts its element's sites in the structure's order.", "At Au1 the isomer shift comes out as +3.19 mm/s.", "At Au2 the isomer shift comes out as +2.23 mm/s.", "At Au3 the isomer shift comes out as +2.93 mm/s.", "By Löwdin's projections in the DFT code, Au1's d orbitals hold 9.60 electrons, and dxy + dx²−y² − (dxz + dyz)/2 − dz² is +0.05, with z along the axis of Vzz; Au2's d orbitals hold 9.66 electrons, and dxy + dx²−y² − (dxz + dyz)/2 − dz² is +0.01, with z along the axis of Vzz; Au3's d orbitals hold 9.65 electrons, and dxy + dx²−y² − (dxz + dyz)/2 − dz² is +0.04, with z along the axis of Vzz. These counts move charge from anions to cations, so they compare only between sites with like neighbours, and to about 0.03 electron. A positive imbalance makes Vzz more positive, but uneven p orbitals, which aren't counted, often outweigh it.", "The isomer shift is against a source in Pt, from the density at the nucleus by a straight line that is fitted to the measured shifts of 12 sites. It misses those by nearly a fifth of their range, so the shift isn't given as a value."]}, "run_times": {"this_property": ["r²SCAN single point with electric field gradients (10 atoms, 2,496 k-points): 53 s on 16 vCPUs (Intel Xeon).", "r²SCAN single point with electric field gradients on a coarser k-mesh as a check (10 atoms, 1,080 k-points): 53 s on 4 vCPUs (Intel Xeon).", "r²SCAN single point (10 atoms, 560 k-points): 24 s on 16 vCPUs (AMD EPYC).", "Together these used 24 vCPU-minutes."]}}